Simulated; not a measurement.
{"formula": "C5H12ClGaO", "space_group": "P2_1/c", "property": "relaxed structure and formation energy", "method": {"name": "r²SCAN+rVV10", "program": "dft", "known_error": "On molecular and organic crystals with hydrogen in our tests, none with a Hubbard U, it put 14 formation energies 0.1 eV per atom below their measured enthalpies, and made volumes 5% too small, on average. Its competing phases and elements may have used any of our builds. Put on one zero, their energies agreed within 0.13 meV per atom in nine of ten, but about one magnetic run in fifty ended in another state."}, "notes": ["The hull is built from a list of measured and predicted phases of these elements, in the same method. Most of those were relaxed by a learned potential and then loosely by DFT, which in a few left the potential's cell as it was.", "The formation energy leaves out zero-point energy, which matters with so much hydrogen.", "The cohesive energy is relative to free atoms, and not to free molecules.", "An organic compound can lie far above the hull and still keep, since its bonds change only over high barriers.", "The groups are judged by their atoms' distances, and leave out bonds to metals.", "A label such as H1 counts that element's sites, in the structure's order.", "Our list of phases has no other structure of this formula, so none was compared.", "In a crystal of molecules, the gap in r²SCAN+rVV10 was typically 35 to 45% narrower than by G₀W₀ in our tests."], "values": {"formation_energy_eV_per_atom": -0.398, "energy_above_hull_meV_per_atom": 65, "cohesive_energy_eV_per_atom": 4.09, "band_gap_eV": 5.36, "gap_is_direct": true, "least_direct_gap_eV": 5.36, "density_g_per_cm3": 1.57, "volume_Å3_per_atom": 10.23, "magnetic_order": "none", "covalent_groups_of_non_metals_per_formula_unit": {"C4H9O": 1, "CH3": 1}, "dimensions_of_bonding": 0, "is_polar": false, "nearest_neighbours_Å": {"H–C": 1.09, "C–O": 1.46, "Ga–O": 1.91, "Ga–Cl": 2.2}, "neighbours": {"Ga": "2 O at 1.91 and 1.92 Å, 1 C at 1.93 Å and 1 Cl at 2.20 Å [GaO₂CCl, with angles of 79 to 121°]", "H1, H2, H3, H4, H5, H6, H7, H8, H9, H10, H11 and H12": "1 C at 1.09 Å", "C1": "3 H at 1.09 Å and 1 Ga at 1.93 Å", "C2, C4 and C5": "3 H at 1.09 Å and 1 C at 1.52 Å", "C3": "1 O at 1.46 Å and 3 C at 1.52 Å", "O": "1 C at 1.46 Å and 2 Ga at 1.91 and 1.92 Å", "Cl": "1 Ga at 2.20 Å"}, "shortest_distances_of_other_pairs_Å": {"Ga–Ga": 2.94}, "lowest_mixture_of_other_formulas": [{"formula": "CH4", "space_group": "I-43m", "share_of_atoms": 0.75, "formation_energy_eV_per_atom": -0.258, "structure_is_from": "the Materials Project"}, {"formula": "GaOCl", "space_group": "Pca2_1", "share_of_atoms": 0.15, "formation_energy_eV_per_atom": -1.798, "structure_is_from": "the Materials Project"}, {"formula": "C", "share_of_atoms": 0.1}], "energy_above_that_mixture_meV_per_atom": 65}, "structure": {"cell": {"a": 7.034, "b": 14.919, "c": 9.546, "beta": 125.2}, "sites": [["Ga", "4e", 0.1275, 0.0335, 0.1771], ["H", "4e", 0.0218, 0.2272, 0.1178], ["H", "4e", 0.0507, 0.0979, 0.3854], ["H", "4e", 0.0567, 0.2341, 0.9488], ["H", "4e", 0.125, -0.0024, 0.7192], ["H", "4e", 0.1745, 0.5104, 0.9504], ["H", "4e", 0.1692, 0.7047, 0.0624], ["H", "4e", 0.2403, 0.6631, 0.8391], ["H", "4e", 0.3194, 0.6422, 0.4252], ["H", "4e", 0.4712, 0.7198, 0.8523], ["H", "4e", 0.4766, 0.6017, 0.8675], ["H", "4e", 0.4785, 0.2053, 0.8903], ["H", "4e", 0.4839, 0.0865, 0.8784], ["C", "4e", 0.0484, 0.0305, 0.3402], ["C", "4e", 0.0717, 0.7325, 0.5215], ["C", "4e", 0.2367, 0.6538, 0.6111], ["C", "4e", 0.363, 0.6597, 0.8041], ["C", "4e", 0.4088, 0.6464, 0.5638], ["O", "4e", 0.0943, 0.573, 0.5534], ["Cl", "4e", 0.4582, 0.0954, 0.2539]], "relaxed_in": "r²SCAN+rVV10", "before_relaxation": {"source": "a measured one from the Crystallography Open Database", "space_group": "P2_1/c", "cell": {"a": 7.06, "b": 15.186, "c": 9.856, "beta": 125.54}, "sites": [["Ga", "4e", 0.1246, 0.0324, 0.1721], ["H", "4e", 0.0035, 0.2198, 0.1038], ["H", "4e", 0.032, 0.0885, 0.3588], ["H", "4e", 0.0451, 0.2304, 0.9614], ["H", "4e", 0.1125, 0, 0.7278], ["H", "4e", 0.1568, 0.5053, 0.9251], ["H", "4e", 0.1612, 0.7168, 0.0519], ["H", "4e", 0.2302, 0.6617, 0.816], ["H", "4e", 0.3445, 0.6395, 0.4573], ["H", "4e", 0.4431, 0.7139, 0.8377], ["H", "4e", 0.4517, 0.6088, 0.8529], ["H", "4e", 0.481, 0.1972, 0.8799], ["H", "4e", 0.4842, 0.0923, 0.866], ["C", "4e", 0.0398, 0.0284, 0.326], ["C", "4e", 0.0729, 0.728, 0.516], ["C", "4e", 0.2363, 0.652, 0.6105], ["C", "4e", 0.3503, 0.6598, 0.7955], ["C", "4e", 0.4201, 0.6446, 0.5776], ["O", "4e", 0.0971, 0.5714, 0.5525], ["Cl", "4e", 0.4561, 0.0939, 0.2566]]}}, "measured": ["Measured at 150 K: a = 7.060 Å, b = 15.186 Å, c = 9.856 Å and β = 125.54° (Inorganic Chemistry, 2011; COD 4326361). The relaxed volume is 4.8% smaller. In the measured cell, the relaxed fractional coordinates put every atom but H within 0.12 Å of its measured place, and every H within 0.27 Å. A measured place of H is often rough, above all where it was found with X-rays, which hardly see H and put it too near the atom that it is bonded to."], "notes_on_the_results": {"notes": ["DFT reaches this structure both by itself and after a learned potential has taken the relaxation's first steps. No distortion of lower symmetry was looked for, except any that an order of spins or orbitals brings, so the crystal may be unstable against one.", "Through its 2 O and 1 Cl, Ga shares an edge with 1 Ga. That count leaves out C.", "The strongest bonds, judged by their lengths, form separate Ga₂H₂₄C₁₀O₂Cl₂ groups, and the shortest contact between those is H–H at 2.45 Å. Between atoms other than H it is C–C at 3.61 Å.", "The formation energy is relative to α-Ga, H₂ molecules, graphite, O₂ molecules and Cl₂ molecules.", "No moments survive from a start with parallel spins.", "The band gap is direct, at Γ."]}, "run_times": {"relaxation_and_ground_state": ["The learned potential PET-MAD, first guess at the structure, which DFT may not use (80 atoms): 24 s on 4 vCPUs (Intel Xeon).", "r²SCAN+rVV10 single point, 2 runs (80 atoms, 12 k-points, spin-polarised): 21 to 32 s each on 16 vCPUs (Intel Xeon).", "r²SCAN+rVV10 relaxation, 3 runs (80 atoms): from 25 s (8 k-points, 8 steps) to 63 s (48 k-points, 2 steps) on 16 vCPUs (Intel Xeon), summing to 2.5 min.", "r²SCAN+rVV10 single point with band energies, 2 runs (80 atoms, 12 k-points): 18 s (bands at 5 k-points) and 35 s (bands at 46 k-points) on 16 vCPUs.", "Together these used 69 vCPU-minutes."]}}